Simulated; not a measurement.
{"formula": "ScPTe", "space_group": "Pnma", "property": "Bader charges", "method": {"name": "r²SCAN, with Bader's analysis of the density", "program": "our DFT code", "known_error": "In our tests on over 100 crystals, our DFT code's and VASP's mean charges of an element differed by 0.01 e in the median, and by about 0.3 e at most, in perchlorates, where our DFT code's match a calculation with all the electrons."}, "notes": ["A Bader charge is not an oxidation state: in a salt it's usually smaller, and in an alloy it also counts how the atoms share the space.", "Our own script averages the atoms' charges, and gives any maximum of the density on a bond between two like atoms of a non-metal or metalloid to those atoms.", "Electrons between the atoms, as in an electride, count as an atom's unless the density has a maximum there.", "The values leave out spin–orbit coupling."], "caution": "The crystal's structure or ground state is in some doubt; see the notes after the results.", "structure": {"cell": {"a": 7.11, "b": 3.803, "c": 9.414}, "sites": [["Sc", "4c", 0.2408, 0.25, 0.1568], ["P", "4c", 0.089, 0.25, 0.4622], ["Te", "4c", 0.0809, 0.25, 0.8522]], "relaxed_in": "r²SCAN", "starting_structure": "a calculated one from the Alexandria database"}, "values": {"mean_charges_e": {"Sc": 1.64, "P": -0.66, "Te": -0.99}, "mean_basin_volumes_Å3": {"Sc": 11.1, "P": 21.0, "Te": 31.5}}, "ground_state": {"method": "r²SCAN", "program": "our DFT code", "energy_above_hull_meV_per_atom": 97, "magnetic_order": "none"}, "notes_on_the_results": {"notes": ["The remaining notes are on the crystal's structure and ground state.", "The ground state's bands, in r²SCAN, touch or overlap only slightly, and that functional can close a real gap."]}, "run_times": {"this_property": ["Our DFT code, r²SCAN single point with Bader charges (12 atoms, 144 k-points): 29 s on 4 vCPUs (Intel Xeon)."]}}